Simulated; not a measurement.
{"formula": "Ca3WO6", "space_group": "P2_1/c", "property": "relaxed structure and ground state", "method": {"name": "HSEsol", "program": "dft", "in_general": "The crystal is relaxed with density functional theory in a plane-wave PAW code, using HSEsol, a hybrid of PBEsol with a quarter of exact exchange at short range, with spin. DFT starts from a learned potential's guess (PET-MAD or PET-OMat) where that lies near the starting structure, and from the starting structure too where the guess goes far. A few collinear magnetic orders are tried wherever a moment survives, and the relaxation keeps the starting symmetry unless such an order lowers it. All this is at 0 K, for perfectly ordered crystals, without zero-point energy, spin–orbit coupling, a Hubbard U or long-range dispersion forces. Here r²SCAN relaxes each crystal first and searches its magnetic orders. HSEsol then relaxes it again on a coarser k-mesh, and its energy is corrected to the usual mesh by the change that r²SCAN shows between the two. In HSE06, where we tested it, that leaves an error of about 2 meV per atom in an insulator, and up to 20 in a metal. Where both functionals give a crystal no moments and a gap of over 0.15 eV, and r²SCAN shows that the coarser mesh displaces its structure, that is corrected in the same way.", "caveats": ["HSEsol keeps HSE06's screening length, which HSE06's authors chose partly by its agreement with 13 solids' measured band gaps, and this crystal may have been among them."]}, "values": {"volume_Å3_per_atom": 12.53, "density_g_per_cm3": 5.3, "formation_energy_eV_per_atom": -2.934, "band_gap_eV": 4.75, "least_direct_gap_eV": 4.97, "magnetic_order": "none"}, "structure": {"cell": {"a": 5.485, "b": 5.764, "c": 9.615, "beta": 124.49}, "sites": [["Ca", "2a", 0, 0, 0], ["Ca", "4e", 0.2263, 0.0581, 0.7429], ["W", "2d", 0.5, 0, 0.5], ["O", "4e", 0.1666, 0.1757, 0.4498], ["O", "4e", 0.2599, 0.7258, 0.4274], ["O", "4e", 0.3911, 0.055, 0.2755]], "relaxed_in": "HSEsol", "starting_structure": "a measured one from the Crystallography Open Database", "before_relaxation": {"space_group": "P2_1/c", "cell": {"a": 5.552, "b": 5.81, "c": 9.728, "beta": 124.61}, "sites": [["Ca", "2a", 0, 0, 0], ["Ca", "4e", 0.2294, 0.0569, 0.7442], ["W", "2d", 0.5, 0, 0.5], ["O", "4e", 0.1676, 0.1755, 0.4505], ["O", "4e", 0.2641, 0.7248, 0.4306], ["O", "4e", 0.387, 0.0526, 0.2746]]}}, "measured": ["Measured at an unlisted temperature: a = 5.552 Å, b = 5.810 Å, c = 9.728 Å and β = 124.61° (Day et al., Journal of Solid State Chemistry, 2011; COD 1563081). The relaxed volume is 3.0% smaller. In the measured cell, the relaxed fractional coordinates put every atom within 0.03 Å of its measured place."], "notes_on_the_results": {"notes": ["Relaxed Ca₃WO₆: space group P2_1/c, 20 atoms in the primitive cell, 12.53 Å³ per atom, 5.30 g/cm³", "Neighbours: Ca1 has 6 O (2 at 2.25, 2 at 2.30 and 2 at 2.31 Å) [CaO₆ octahedron, angles 85 to 95°]. Ca2 has 8 O at 2.30 to 2.97 Å [1 more O at 3.35 Å]. W has 6 O (2 at 1.90, 2 at 1.91 and 2 at 1.92 Å) [WO₆ octahedron]. O1 has 1 W at 1.90 Å and 4 Ca (2 at 2.25 to 2.32 and 2 at 2.68 to 2.73 Å). O2 has 1 W at 1.92 Å and 4 Ca (3 at 2.31 to 2.53 and 1 at 2.97 Å). O3 has 1 W at 1.91 Å and 3 Ca (2 at 2.30 and 1 at 2.36 Å). The shortest Ca–Ca distance is 3.19 Å and Ca–W 3.26 Å.", "Formation energy: −2.934 eV per atom, from fcc Ca (space group Fm-3m), bcc W (space group Im-3m) and O₂ molecules.", "Magnetism: no moments.", "r²SCAN had relaxed the crystal to 12.84 Å³ per atom.", "Band gap (HSEsol): 4.75 eV, indirect, from the zone-boundary point k = (0.5, 0, 0) to Γ. The least direct gap is 4.97 eV, at Γ. On this structure r²SCAN's gap is 3.74 eV, and its least direct gap is 3.98 eV. Here k is in the reciprocal axes of the conventional cell."]}, "run_times": {"this_calculation": ["r²SCAN single point, 2 runs (20 atoms): 5 s (12 k-points) and 16 s (36 k-points, spin-polarised) on 4 vCPUs (AMD EPYC).", "r²SCAN single point, 2 runs (20 atoms, 150 k-points): 6 to 8 s each on 16 vCPUs (AMD EPYC).", "r²SCAN relaxation (20 atoms, 36 k-points, 5 steps): 7 s on 16 vCPUs (AMD EPYC).", "HSEsol relaxation (20 atoms, 12 k-points, 4 steps): 71 s on 16 vCPUs (AMD EPYC).", "r²SCAN single point with band energies (20 atoms, 36 k-points, bands at 92 k-points): 23 s on 16 vCPUs (Intel Xeon).", "r²SCAN single point with band energies (20 atoms, 36 k-points, bands at 27 k-points): 11 s on 4 vCPUs (AMD EPYC).", "HSEsol single point with band energies (20 atoms, 24 k-points, bands at 3 k-points): 1.9 min on 16 vCPUs (Intel Xeon).", "Together these used 63 vCPU-minutes."]}}